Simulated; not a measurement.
{"formula": "Ca3Ni4Al2", "space_group": "C2/m", "property": "relaxed structure and formation energy", "method": {"name": "r²SCAN", "program": "dft", "known_error": "On alloys and other crystals with few anions or none in our tests, it missed measured formation enthalpies by 0.05 eV per atom and volumes by 1.5% on average. Its competing phases and elements may have used any of our builds. Put on one zero, their energies agreed within 0.13 meV per atom in nine of ten, but about one magnetic run in fifty ended in another state."}, "notes": ["A learned potential took the relaxation's first steps, and DFT finished it. No distortion of lower symmetry was looked for, except any that an order of spins or orbitals brings, so the crystal may be unstable against one.", "The hull is built from a list of measured and predicted phases of these elements, in the same method. Most of those were relaxed by a learned potential and then loosely by DFT, which in a few left the potential's cell as it was.", "In our tests the cohesive energies of 22 transition metals missed by 0.4 eV per atom on average, and a compound carries its elements' errors in proportion.", "The states at the Fermi level are averaged over about 0.1 eV.", "A label such as Ca1 counts that element's sites, in the structure's order.", "The formation energy is relative to fcc Ca, ferromagnetic fcc Ni and fcc Al.", "Our list of phases has no other structure of this formula, so none was compared."], "values": {"formation_energy_eV_per_atom": -0.325, "energy_above_hull_meV_per_atom": 32, "cohesive_energy_eV_per_atom": 3.89, "band_gap_eV": 0.0, "states_at_fermi_level_per_eV_per_atom": 0.57, "unenhanced_sommerfeld_coefficient_mJ_per_K2_per_mol_of_atoms": 1.34, "density_g_per_cm3": 4.01, "volume_Å3_per_atom": 18.81, "magnetic_order": "none", "dimensions_of_bonding": 3, "is_polar": false, "nearest_neighbours_Å": {"Ni–Al": 2.36, "Ca–Ni": 2.88}, "neighbours": {"Ca1": "8 Ni (2 at 2.88, 4 at 3.21 and 2 at 3.29 Å), 6 Al (2 at 3.43 and 4 at 3.48 Å) and 4 Ca at 3.73 Å", "Ca2": "6 Ni at 2.96 to 3.01 Å, 4 Al (1 at 3.15, 1 at 3.22 and 2 at 3.36 Å) and 5 Ca (1 at 3.52, 2 at 3.56 and 2 at 3.73 Å)", "Ni1": "2 Al at 2.44 Å, 2 Ni at 2.54 and 2.63 Å and 6 Ca at 2.99 to 3.29 Å", "Ni2": "3 Al (2 at 2.36 and 1 at 2.43 Å), 3 Ni (2 at 2.48 and 1 at 2.54 Å) and 4 Ca (1 at 2.88, 1 at 2.96 and 2 at 3.21 Å)", "Al": "5 Ni (2 at 2.36, 1 at 2.43 and 2 at 2.44 Å) and 7 Ca at 3.15 to 3.48 Å [distorted icosahedron]"}, "lowest_mixture_of_other_formulas": [{"formula": "Ca3Ni2", "space_group": "C2/m", "share_of_atoms": 0.556, "formation_energy_eV_per_atom": -0.102, "structure_is_from": "our own calculations"}, {"formula": "NiAl", "space_group": "Pm-3m", "share_of_atoms": 0.444, "formation_energy_eV_per_atom": -0.676, "structure_is_from": "the Materials Project"}], "energy_above_that_mixture_meV_per_atom": 32}, "structure": {"cell": {"a": 10.368, "b": 4.071, "c": 8.199, "beta": 101.96}, "sites": [["Ca", "2a", 0, 0, 0], ["Ca", "4i", 0.3766, 0, 0.6185], ["Ni", "4i", 0.09, 0, 0.6387], ["Ni", "4i", 0.2559, 0, 0.915], ["Al", "4i", 0.3209, 0, 0.2169]], "relaxed_in": "r²SCAN", "before_relaxation": {"source": "a calculated one from the Open Quantum Materials Database", "space_group": "C2/m", "cell": {"a": 10.343, "b": 4.097, "c": 8.24, "beta": 101.65}, "sites": [["Ca", "2a", 0, 0, 0], ["Ca", "4i", 0.3763, 0, 0.6199], ["Ni", "4i", 0.0889, 0, 0.6363], ["Ni", "4i", 0.259, 0, 0.915], ["Al", "4i", 0.3195, 0, 0.2181]]}}, "notes_on_the_results": {"notes": ["The relaxed crystal is itself among the listed phases, one from OQMD.", "No lower state came from starting with parallel or opposed spins."]}, "run_times": {"relaxation_and_ground_state": ["The learned potential PET-OMat, first guess at the structure, which DFT may not use (9 atoms): 7 s on 4 vCPUs (AMD EPYC).", "r²SCAN single point, 3 runs (9 atoms): from 13 s (60 k-points, spin-polarised) to 16 s (240 k-points, light settings) on 4 vCPUs (AMD EPYC), summing to 42 s.", "r²SCAN single point, 9 runs: from 7 s (9 atoms, 200 k-points, spin-polarised, light settings) to 17 s (18 atoms, 120 k-points, spin-polarised, light settings) on 16 vCPUs (AMD EPYC), summing to 96 s.", "r²SCAN relaxation (9 atoms, 240 k-points, 5 steps): 13 s on 16 vCPUs (AMD EPYC).", "r²SCAN single point with band energies (9 atoms, 300 k-points, bands at 369 k-points): 14 s on 16 vCPUs (AMD EPYC).", "Together these used 36 vCPU-minutes."]}}